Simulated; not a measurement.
{"formula": "Rb2LiTlTe2", "space_group": "Ibam", "property": "orbital make-up of the electronic states", "method": {"name": "r²SCAN+rVV10, with Löwdin's projections of the states", "program": "our DFT code", "known_error": "In our tests on 61 crystals, our DFT code and VASP agreed within 0.05 eV on a centre and 1 point on a share nine times in ten, but another choice of orbitals often changes a share by 10 to 60% of itself, and typically moves a centre by 0.1 eV, or by 0.3 for an early metal's d and 0.7 for a metal's p."}, "notes": ["Our DFT code projects the states on free atoms' orbitals, made orthogonal by Löwdin's method, and our own script averages over energy, so counts and shares are approximate.", "A shell's centre is the mean energy of the middle 80% of its filled states, over all its element's atoms, and its marks are the means around their 10% and 90% points. Its count includes its share of the bonds, so a formally empty shell has one too.", "Energies are from the valence-band top, and states are counted down to −17 eV. A shell may have gaps between its marks, so its centre is a mean and needn't be a level. Weight in a distant band can pull a mark far out, and the centre too.", "The shares of the highest filled and the lowest empty state are means over any states that are degenerate with them. Those within 0.3 eV can differ, since a flatter band nearby can outweigh that state.", "The rest of the states lies in shells that aren't named, such as most elements' outer s, or in no orbital, as between the atoms. Most metals' empty p shells aren't projected on, so their neighbours' counts and shares take in part of that weight.", "These states are calculated without spin–orbit coupling, which would split Rb 4p, Te 5p and Tl 6p.", "The remaining notes are on the crystal's structure and ground state.", "The gap in r²SCAN+rVV10 is typically 20 to 30% too narrow, by our tests.", "With spin–orbit coupling a gap in r²SCAN+rVV10 is usually too narrow, so it needn't be nearer the real one than the gap without."], "structure": {"cell": {"a": 7.486, "b": 16.228, "c": 7.209}, "sites": [["Rb", "8j", 0.2329, 0.3325, 0], ["Li", "4a", 0, 0, 0.25], ["Tl", "4b", 0.5, 0, 0.25], ["Te", "8j", 0.2046, 0.1073, 0]], "relaxed_in": "r²SCAN+rVV10", "starting_structure": "a calculated one from the Alexandria database"}, "values": {"filled_shells": {"Rb 4p": {"electrons_per_atom": 6.0, "centre_eV": -11.85, "lower_mark_eV": -12.0, "upper_mark_eV": -11.6}, "Tl 6s": {"electrons_per_atom": 1.9, "centre_eV": -5.18, "lower_mark_eV": -6.8, "upper_mark_eV": -0.5}, "Tl 6p": {"electrons_per_atom": 1.3, "centre_eV": null, "lower_mark_eV": null, "upper_mark_eV": -1.5}, "Te 5s": {"electrons_per_atom": 1.8, "centre_eV": -10.08, "lower_mark_eV": -10.9, "upper_mark_eV": -9.2}, "Te 5p": {"electrons_per_atom": 5.0, "centre_eV": -1.62, "lower_mark_eV": -2.7, "upper_mark_eV": -0.6}}, "shares_within_0.3_eV_of_the_valence_band_top_percent": {"Te 5p": 77, "Tl 6s": 16, "Te 5s": 1, "Tl 6p": 1, "the rest": 6}, "shares_within_0.3_eV_of_the_conduction_band_bottom_percent": {"Tl 6p": 51, "Te 5p": 23, "Te 5s": 6, "Tl 6s": 1, "the rest": 19}, "shares_of_the_highest_filled_state_percent": {"Te 5p": 77, "Tl 6s": 18, "the rest": 5}, "shares_of_the_lowest_empty_state_percent": {"Tl 6p": 50, "Te 5p": 26, "Te 5s": 7, "the rest": 17}}, "ground_state": {"method": "r²SCAN+rVV10", "program": "our DFT code", "energy_above_hull_meV_per_atom": 46, "magnetic_order": "none"}, "notes_on_the_results": {"notes": ["Part of Tl 6p lies far down, among the s bands, which pull its lower mark down to −10.5 eV, and can pull its centre too, which comes out at −3.41 eV, so neither is given as a value.", "The highest energy at which Rb 4p holds most of the states is −11.76 eV, with no empty range between that and the next filled states."]}, "run_times": {"this_property": ["Our DFT code, r²SCAN+rVV10 single point with density of states (12 atoms, 4×4×4 k-mesh, 9×9×9 k-mesh for the density of states): 19 s on 16 vCPUs (AMD EPYC)."]}}